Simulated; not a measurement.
{"formula": "MgZnS2", "space_group": "Pmc2_1", "property": "point defect", "of": {"defect": "Li on Zn's site"}, "method": {"name": "r²SCAN supercell at one k-point, searched from several starting structures in PBEsol, corrected for its size, and set against HSE06's band edges", "program": "VASP 6.6.1, with our DFT code for the band edges and the permittivity, and pydefect 0.10.1 for the correction", "known_error": "Twenty-four acceptors' levels were 0.26 eV from measured ones on average, and mostly too deep, and localised holes were up to 0.8 eV too deep; formation energies were 0.5 eV off for Schottky and Frenkel pairs, nearly all in halides, and a like calculation of neutral oxygen vacancies was 0.8 eV off."}, "notes": ["Charges from +1 to −1 were calculated, in a supercell of 48 atoms whose images lie 10.1 Å apart. There, at one mean-value k-point, away from Γ, VASP relaxed ten defect structures with PBEsol, and then, with r²SCAN, the best at each charge that the defect held. A relaxation stops, often at its first step in the second functional, once it is predicted to gain under 4 meV more in the first or 8 meV in the second, and that gain is counted. One that runs out of steps may have up to 50 meV left. The size correction (after Kumagai and Oba) uses a static permittivity of 7.1 to 7.6 by axis.", "This Li has no valence electron left to give once the defect's charge is −1, so at +1 the further holes are on the host's atoms. Only the nearest neighbours are listed, so longer bonds may be left out. HSE06 often makes so wide a gap too narrow, by a few tenths of an eV or, in the widest, by over 2 eV, so levels may lie further from one edge or both than is given, and one just inside the true gap may be missed. The edges' error also passes into the formation energies of charged states, and of those with a shallow or localised carrier.", "The remaining notes are on the crystal's structure and ground state.", "The gap in r²SCAN is typically 20 to 30% too narrow, by our tests."], "caution": "Some of these results are doubtful; see the notes after them.", "values": {"host_band_gap_eV": 3.88, "stable_charges": [1, 0, -1], "transition_levels": [{"charges": "+1/0", "above_valence_band_eV": null, "below_conduction_band_eV": null}, {"charges": "0/-1", "above_valence_band_eV": 0.78, "below_conduction_band_eV": 3.1, "kind": "hole localised at the defect"}], "formation_energy_with_fermi_level_at_valence_band_top_eV": {"+1": 1.15, "0": 1.19, "-1": 1.97}, "formation_energy_with_fermi_level_in_mid_gap_eV": 0.03, "growth_for_these_energies": {"favours_the_defect": "most", "chemical_potentials_from_elements_at_0_K_eV": {"Li": -2.27, "Zn": -1.96}, "in_equilibrium_with": ["the phases into which the crystal would decompose, in its place", "elemental S", "solid ZnS from the Materials Project", "solid Li₂S from the Materials Project"]}, "unpaired_electrons": {"+1": 0, "0": 1, "-1": 0}, "capture_of_a_carrier": {"charge_before": 0, "captures": "electron", "zero_phonon_line_eV": 3.1, "relaxation_energy_eV": 0.64, "mean_phonon_energy_meV": 32, "huang_rhys_factor": 19.9, "classical_barrier_to_nonradiative_capture_eV": 2.36, "emission_peak_if_radiative_eV": 2.46, "emission_width_at_300_K_eV": 0.46}}, "structure": {"cell": {"a": 3.906, "b": 6.795, "c": 6.368}, "sites": [["Mg", "2a", 0, 0.1708, 0], ["Zn", "2b", 0.5, 0.336, 0.5], ["S", "2a", 0, 0.1737, 0.3853], ["S", "2b", 0.5, 0.3434, 0.8679]], "relaxed_in": "r²SCAN", "starting_structure": "a calculated one from the Alexandria database"}, "ground_state": {"method": "r²SCAN", "program": "our DFT code", "energy_above_hull_meV_per_atom": 26, "magnetic_order": "none"}, "notes_on_the_results": {"notes": ["Aligned by the mean electrostatic potential, HSE06's valence-band top lies 0.45 eV below r²SCAN's, and its conduction-band bottom 0.13 eV above r²SCAN's, whose gap is 3.30 eV with the supercell's settings. Unless it is said below, a deep level stays put while those edges move, so its depth changes by that edge's shift.", "The level (+1/0) isn't settled, since if the localised hole comes out too deep, it comes out too near the valence band. The crossing (+1/−1) doesn't depend on that, and lies 0.41 eV above the valence-band top. At the level (0/−1) the hole is localised on a single S (one with 1 Li, 2 Mg and 1 Zn neighbours). Its energy is taken from the orbital that it empties, in the distorted cell with that orbital filled, since r²SCAN would spread it out, and moves with the valence-band top from r²SCAN to HSE06.", "At a charge of −1, it has 4 S at 2.39 to 2.43 Å, where Zn had 4 S at 2.35 Å. At a charge of +1, it has 4 S at 2.29 to 2.62 Å, where Zn had 4 S at 2.35 Å, and lies 0.7 Å off the site, and one S atom has moved 1.3 Å off its site, and two S have formed a bond of 2.14 Å. At a charge of 0 the defect has the localised hole. 67% of its orbital is on one S, with 8% on another S nearby. The first S's bond to Zn, of 2.29 Å, lengthens by 0.06 Å, its 2 bonds to Mg, of 2.39 Å, lengthen by 0.09 Å, and its bond to Li, of 2.39 Å, lengthens by 0.51 Å. The S moves 0.30 Å relative to those neighbours.", "These energies put the crystal 26 meV per atom above its competing phases of other formulas, which is within the functional's error, so it is taken as level with them, which narrows the chemical potentials' range or fixes them.", "At a charge of 0 the defect can capture an electron from the conduction-band bottom, which frees 3.10 eV. The atoms then move, by 2.5 amu^½ Å in mass-weighted distance, and give 0.64 eV to phonons, so the emission peaks at 2.46 eV. Of that relaxation, 0.15 eV is the correction for the cell's size, mostly for the ions' polarisation beyond it. The motion and its forces are only those within the cell. By the forces that set off that motion, the phonons' mean energy is 32 meV, and so the Huang–Rhys factor is 20. That makes the band 0.34 eV wide at half its height in the cold, and 0.46 eV at 300 K. The two states' parabolas cross 2.4 eV up, which is the classical barrier to capture without light. Any error in HSE06's gap passes into these energies. Stiff modes rule the phonons' mean energy, so the Huang–Rhys factor is a lower bound. In our tests in GaN, this method's emission peaks were 0.15 to 0.9 eV too low.", "These numbers aren't settled, and are only for information. Counted from the valence-band top, the runs put the level (+1/0) at 0.04 eV.", "With the Fermi level less than 1.91 eV below the conduction-band bottom its energy is below zero, so it would form until it had pushed the Fermi level back."]}, "run_times": {"this_property": ["Our DFT code, r²SCAN single point (8 atoms, 54 k-points): 7 s on 4 vCPUs (AMD EPYC).", "Our DFT code, HSE06 single point with band energies (8 atoms, 45 k-points, bands at 1 k-point): 25 s on 16 vCPUs (AMD EPYC).", "Our DFT code, r²SCAN single point with band energies (8 atoms, 128 k-points, bands at 4 k-points): 10 s on 4 vCPUs (AMD EPYC).", "Our DFT code, r²SCAN DFPT Γ-point phonons, permittivity and Born charges with their ground state (8 atoms, 54 k-points, further k-points of its own for the field's response): 44 s on 16 vCPUs (Intel Xeon).", "pydefect, finite-size charge corrections, 16 runs: 2 to 4 s each on 4 vCPUs (AMD EPYC), summing to 52 s.", "Its runs, timed or not, include those on the perfect crystal, and any on an element, but not those behind its hull of competing phases."]}}